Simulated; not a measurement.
{"formula": "Ag4InGa4", "space_group": "P4_2/nmc", "property": "relaxed structure and formation energy", "method": {"name": "r²SCAN", "program": "dft", "known_error": "On alloys and other crystals with few anions or none in our tests, it missed measured formation enthalpies by 0.05 eV per atom and volumes by 1.5% on average. Its competing phases and elements may have used any of our builds. Put on one zero, their energies agreed within 0.13 meV per atom in nine of ten, but about one magnetic run in fifty ended in another state."}, "notes": ["A learned potential took the relaxation's first steps, and DFT finished it. No distortion of lower symmetry was looked for, except any that an order of spins or orbitals brings, so the crystal may be unstable against one.", "The hull is built from a list of measured and predicted phases of these elements, in the same method. Most of those were relaxed by a learned potential and then loosely by DFT, which in a few left the potential's cell as it was.", "In our tests the cohesive energies of 22 transition metals missed by 0.4 eV per atom on average, and a compound carries its elements' errors in proportion.", "The states at the Fermi level are averaged over about 0.1 eV.", "The formation energy is relative to fcc Ag, tetragonal In and α-Ga.", "Our list of phases has no other structure of this formula, so none was compared."], "structure": {"origin_choice": 2, "cell": {"a": 6.107, "c": 9.047}, "sites": [["Ag", "8g", 0.25, 0.0026, 0.5204], ["In", "2a", 0.75, 0.25, 0.75], ["Ga", "8g", 0.25, 0.0326, 0.8147]], "relaxed_in": "r²SCAN", "before_relaxation": {"source": "a calculated one from the Alexandria database", "space_group": "P4_2/nmc", "origin_choice": 2, "cell": {"a": 6.156, "c": 9.209}, "sites": [["Ag", "8g", 0.25, 0.0048, 0.5228], ["In", "2a", 0.75, 0.25, 0.75], ["Ga", "8g", 0.25, 0.0324, 0.8164]]}}, "values": {"formation_energy_eV_per_atom": 0.043, "energy_above_hull_meV_per_atom": 69, "cohesive_energy_eV_per_atom": 2.76, "band_gap_eV": 0.0, "states_at_fermi_level_per_eV_per_atom": 0.26, "unenhanced_sommerfeld_coefficient_mJ_per_K2_per_mol_of_atoms": 0.62, "density_g_per_cm3": 8.12, "volume_Å3_per_atom": 18.74, "magnetic_order": "none", "dimensions_of_bonding": 3, "is_polar": false, "nearest_neighbours_Å": {"Ga–Ga": 2.66, "Ag–Ga": 2.67, "Ag–In": 2.89}, "neighbours": {"Ag": "5 Ga (1 at 2.67, 2 at 2.74 and 2 at 2.75 Å), 1 In at 2.89 Å and 4 Ag (1 at 3.02, 2 at 3.08 and 1 at 3.09 Å)", "In": "4 Ag at 2.89 Å and 8 Ga at 3.38 Å", "Ga": "3 Ga (1 at 2.66 and 2 at 2.71 Å), 5 Ag (1 at 2.67, 2 at 2.74 and 2 at 2.75 Å) and 2 In at 3.38 Å"}, "lowest_mixture_of_other_formulas": [{"formula": "Ag3In", "space_group": "Pmmn", "share_of_atoms": 0.444, "formation_energy_eV_per_atom": -0.054, "structure_is_by_analogy": true}, {"formula": "Ga", "share_of_atoms": 0.407}, {"formula": "Ag3Ga", "space_group": "R3", "share_of_atoms": 0.148, "formation_energy_eV_per_atom": -0.014, "structure_is_by_analogy": true}], "energy_above_that_mixture_meV_per_atom": 69}, "notes_on_the_results": {"notes": ["No lower state came from starting with parallel spins.", "Its electrons could fill whole bands, but these overlap the next by at least 1.98 eV."]}, "run_times": {"relaxation_and_ground_state": ["The learned potential PET-MAD, first guess at the structure, which DFT may not use (18 atoms): 7 s on 4 vCPUs (AMD EPYC).", "r²SCAN single point, 5 runs (18 atoms): from 16 s (96 k-points, light settings) to 42 s (256 k-points) on 4 vCPUs (Intel Xeon), summing to 2.3 min.", "r²SCAN relaxation (18 atoms, 108 k-points, 5 steps): 11 s on 16 vCPUs (Intel Xeon).", "r²SCAN single point with band energies (18 atoms, 150 k-points, bands at 88 k-points): 19 s on 16 vCPUs (Intel Xeon).", "Together these used 18 vCPU-minutes."]}}